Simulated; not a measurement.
{"formula": "RbNa2Fe3(P2O7)2Cl", "space_group": "C2/c", "property": "a calculation that gave no result", "of": {"calculation": "the dielectric response"}, "method": {"name": "the dielectric response, for the crystal as relaxed in r²SCAN+U (U = 2.5 eV on Fe)", "program": "dft"}, "notes": ["Perturbation theory here doesn't take r²SCAN+U with spin. So this calculation moves atoms for the vibrations and the Born charges, and takes the electronic permittivity from HSE06, or failing that from PBEsol. It also repeats the whole in PBEsol, for comparison.", "The remaining notes are on the crystal's structure and ground state.", "In our tests on oxides, the gap in r²SCAN with a U missed measured ones by 0.5 eV on average, and was about as often too wide as too narrow.", "r²SCAN+U can choose the wrong magnetic order, or give one to a crystal that really has none."], "structure": {"cell": {"a": 20.886, "b": 5.194, "c": 13.706, "beta": 119.04}, "sites": [["Rb", "4a", 0, 0, 0], ["Na", "8f", 0.2205, 0.0362, 0.1521], ["Fe", "4e", 0, 0.5579, 0.25], ["Fe", "8f", 0.1533, 0.0087, 0.8417], ["P", "8f", 0.118, 0.4859, 0.6721], ["P", "8f", 0.1585, 0.4766, 0.4925], ["O", "8f", 0.0392, 0.5008, 0.6477], ["O", "8f", 0.1072, 0.4666, 0.0487], ["O", "8f", 0.1194, 0.3728, 0.8837], ["O", "8f", 0.1511, 0.2179, 0.7081], ["O", "8f", 0.1571, 0.1861, 0.4746], ["O", "8f", 0.1684, 0.3034, 0.247], ["O", "8f", 0.2329, 0.4194, 0.0747], ["Cl", "4e", 0, 0.0363, 0.25]], "relaxed_in": "r²SCAN+U (U = 2.5 eV on Fe)", "starting_structure": "a measured one from the Crystallography Open Database"}, "ground_state": {"method": "r²SCAN+U", "program": "dft", "energy_above_hull_meV_per_atom": 0, "magnetic_order": "antiferromagnetic"}, "notes_on_the_results": {"notes": ["It was stopped before it finished."]}, "run_times": {"this_calculation": ["r²SCAN+U finite-difference Γ-point phonons with their ground state, unfinished (100 atoms, 8 k-points, spin-polarised): 9.0 h on 16 vCPUs (Intel Xeon)."]}}